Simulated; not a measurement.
{"formula": "C24H28LiN8PrS4", "space_group": "I-4", "property": "electric field gradients and quadrupole couplings", "method": {"name": "r²SCAN+rVV10", "program": "our DFT code", "known_error": "In our tests on 74 crystals, 83 quadrupole couplings of various elements lay typically 10% from the measured ones, and within 25% four times in five, though small ones can be far off."}, "notes": ["The gradients are for atoms at rest. Vzz is the tensor's principal value of largest size. A coupling is the size of eQVzz/h, for the isotope's tabulated quadrupole moment Q (Stone, IAEA, INDC(NDS)-0833, 2021). A site's number counts its element's sites in the structure's order.", "Our tests had no ²H, and no ¹⁴N in a molecule. Where water or a CH₃, NH₃ or NH₄ group turns, a measured coupling is an average, and can be far smaller.", "Any hyperfine field from the 4f moments of Pr is left out.", "The remaining notes are on the crystal's structure and ground state.", "Pr is calculated as trivalent, with its 4f electrons held in the core, so their moment and levels are left out. Its PAW file is pslibrary's, regenerated with an added f projector that was set by agreement with VASP.", "The gap in r²SCAN+rVV10 is usually too narrow, but the 4f levels that are left out, above all Pr's and Tb's, can really lie inside a wide gap, and make the real one narrower still."], "caution": "The crystal's structure or ground state is in some doubt; see the notes after the results.", "values": {"sites": {"Li": {"Vzz_1e21_V_per_m2": -0.054, "asymmetry": 0.0, "isotope": "7Li", "quadrupole_coupling_size_MHz": 0.052, "highest_NQR_line_MHz": 0.026}, "Pr": {"Vzz_1e21_V_per_m2": null}, "C1": {"Vzz_1e21_V_per_m2": 4.13, "asymmetry": 0.46}, "C2": {"Vzz_1e21_V_per_m2": 1.54, "asymmetry": 0.3}, "C3": {"Vzz_1e21_V_per_m2": 0.76, "asymmetry": 0.47}, "C4": {"Vzz_1e21_V_per_m2": 2.64, "asymmetry": 0.33}, "C5": {"Vzz_1e21_V_per_m2": 0.91, "asymmetry": 0.08}, "C6": {"Vzz_1e21_V_per_m2": 3.99, "asymmetry": 0.53}, "N1": {"Vzz_1e21_V_per_m2": -6.43, "asymmetry": 0.33, "Vzz_axis": "at 58° to its shortest bond (to C)", "isotope": "14N", "quadrupole_coupling_size_MHz": 3.18, "highest_NQR_line_MHz": 2.64}, "N2": {"Vzz_1e21_V_per_m2": -7.15, "asymmetry": 0.19, "Vzz_axis": "at 57° to its shortest bond (to C)", "isotope": "14N", "quadrupole_coupling_size_MHz": 3.54, "highest_NQR_line_MHz": 2.82}, "H1": {"Vzz_1e21_V_per_m2": 2.95, "asymmetry": 0.09, "isotope": "2H", "quadrupole_coupling_size_MHz": 0.204, "highest_NQR_line_MHz": 0.157}, "H2": {"Vzz_1e21_V_per_m2": 2.69, "asymmetry": 0.04, "isotope": "2H", "quadrupole_coupling_size_MHz": 0.186, "highest_NQR_line_MHz": 0.141}, "H3": {"Vzz_1e21_V_per_m2": 2.8, "asymmetry": 0.07, "isotope": "2H", "quadrupole_coupling_size_MHz": 0.194, "highest_NQR_line_MHz": 0.148}, "H4": {"Vzz_1e21_V_per_m2": 2.78, "asymmetry": 0.04, "isotope": "2H", "quadrupole_coupling_size_MHz": 0.192, "highest_NQR_line_MHz": 0.146}, "H5": {"Vzz_1e21_V_per_m2": 2.79, "asymmetry": 0.04, "isotope": "2H", "quadrupole_coupling_size_MHz": 0.193, "highest_NQR_line_MHz": 0.146}, "H6": {"Vzz_1e21_V_per_m2": 2.83, "asymmetry": 0.05, "isotope": "2H", "quadrupole_coupling_size_MHz": 0.195, "highest_NQR_line_MHz": 0.149}, "H7": {"Vzz_1e21_V_per_m2": 2.74, "asymmetry": 0.05, "isotope": "2H", "quadrupole_coupling_size_MHz": 0.19, "highest_NQR_line_MHz": 0.144}, "S": {"Vzz_1e21_V_per_m2": 19.1, "asymmetry": 0.42, "isotope": "33S", "quadrupole_coupling_size_MHz": 32.0, "highest_NQR_line_MHz": 16.5}}}, "structure": {"cell": {"a": 10.657, "c": 12.724}, "sites": [["Li", "2a", 0, 0, 0], ["Pr", "2c", 0, 0.5, 0.25], ["C", "8g", 0.0277, 0.1509, 0.7981], ["C", "8g", 0.063, 0.1599, 0.6932], ["C", "8g", 0.1006, 0.8092, 0.8298], ["C", "8g", 0.0824, 0.7746, 0.1595], ["C", "8g", 0.1113, 0.78, 0.4477], ["C", "8g", 0.1176, 0.8189, 0.3356], ["N", "8g", 0.0815, 0.7369, 0.2616], ["N", "8g", 0.1064, 0.1071, 0.872], ["H", "8g", -0.0024, 0.1941, 0.635], ["H", "8g", 0.0241, 0.729, 0.4624], ["H", "8g", 0.1292, 0.849, 0.9047], ["H", "8g", 0.1017, 0.7073, 0.8398], ["H", "8g", 0.1669, 0.1689, 0.2308], ["H", "8g", 0.1187, 0.8617, 0.4988], ["H", "8g", 0.1878, 0.7156, 0.467], ["S", "8g", 0.0467, 0.6604, 0.0687]], "relaxed_in": "r²SCAN+rVV10", "starting_structure": "a measured one from the Crystallography Open Database"}, "ground_state": {"method": "r²SCAN+rVV10", "program": "our DFT code", "energy_above_hull_meV_per_atom": 163, "magnetic_order_without_4f_moments": "none"}, "notes_on_the_results": {"notes": ["In 10²¹ V/m², Vzz comes out as −4.57 (asymmetry 0.00) at Pr. That isn't given as a value, since the 4f electrons are frozen as a round shell, which leaves out their own gradient.", "By Löwdin's projections, N1's p orbital along the axis of Vzz holds 1.54 electrons, and the two across it 1.22 each on average; N2's p orbital along the axis of Vzz holds 1.59 electrons, and the two across it 1.20 each on average. These counts move charge from anions to cations, so they compare only between sites with like neighbours, and to about 0.03 electron. In our tests such counts followed large changes of a gradient, but not always those of about 10%.", "The remaining notes are on the crystal's structure and ground state.", "The crystal's relaxation moved far from the starting structure.", "Its volume ends 12% smaller and its cell's c ends 8% shorter than in the measured structure from which it began, which is beyond the usual error."]}, "run_times": {"this_property": ["Our DFT code, r²SCAN+rVV10 single point with electric field gradients (66 atoms, 4×4×4 k-mesh): 27 s on 16 vCPUs (AMD EPYC).", "Our DFT code, r²SCAN+rVV10 single point (66 atoms, 4×4×4 k-mesh): 37 s on 16 vCPUs (AMD EPYC).", "Together these used 17 vCPU-minutes."]}}